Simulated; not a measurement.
{"formula": "LaCu5Al7", "space_group": "Imm2", "property": "electric field gradients and quadrupole couplings", "method": {"name": "r²SCAN", "program": "dft", "known_error": "In our tests on 74 crystals, 83 quadrupole couplings of various elements lay typically 10% from the measured ones, and within 25% four times in five, though small ones can be far off."}, "notes": ["The gradients are for atoms at rest. Vzz is the tensor's principal value of largest size. A coupling is the size of eQVzz/h, for the isotope's tabulated quadrupole moment Q (Stone, IAEA, INDC(NDS)-0833, 2021). A site's number counts its element's sites in the structure's order."], "caution": "Some of these results are doubtful; see the notes after them.", "values": {"sites": {"La": {"Vzz_1e21_V_per_m2": 1.59, "asymmetry": 0.76, "isotope": "139La", "quadrupole_coupling_size_MHz": 7.92, "highest_NQR_line_MHz": 1.59}, "Cu1": {"Vzz_1e21_V_per_m2": 2.98, "asymmetry": 0.42, "Vzz_axis": "along c", "isotope": "63Cu", "quadrupole_coupling_size_MHz": 15.9, "highest_NQR_line_MHz": 8.17}, "Cu2": {"Vzz_1e21_V_per_m2": 2.44, "asymmetry": 0.64, "Vzz_axis": "at 44° to its shortest bond (to Al)", "isotope": "63Cu", "quadrupole_coupling_size_MHz": 13.0, "highest_NQR_line_MHz": 6.93}, "Al1": {"Vzz_1e21_V_per_m2": 1.77, "asymmetry": 0.76, "isotope": "27Al", "quadrupole_coupling_size_MHz": 6.27, "highest_NQR_line_MHz": 1.73}, "Al2": {"Vzz_1e21_V_per_m2": -1.35, "asymmetry": 0.86, "isotope": "27Al", "quadrupole_coupling_size_MHz": 4.79, "highest_NQR_line_MHz": 1.3}, "Al3": {"Vzz_1e21_V_per_m2": 1.38, "asymmetry": 0.22, "isotope": "27Al", "quadrupole_coupling_size_MHz": 4.88, "highest_NQR_line_MHz": 1.45}, "Al4": {"Vzz_1e21_V_per_m2": 1.8, "asymmetry": 0.03, "isotope": "27Al", "quadrupole_coupling_size_MHz": 6.39, "highest_NQR_line_MHz": 1.92}, "Al5": {"Vzz_1e21_V_per_m2": 1.71, "asymmetry": 0.46, "isotope": "27Al", "quadrupole_coupling_size_MHz": 6.07, "highest_NQR_line_MHz": 1.75}}}, "structure": {"cell": {"a": 5.104, "b": 8.823, "c": 8.744}, "sites": [["La", "2a", 0, 0, 0], ["Cu", "2b", 0, 0.5, 0.2707], ["Cu", "8e", 0.2488, 0.2518, 0.7503], ["Al", "2a", 0, 0, 0.3522], ["Al", "2a", 0, 0, 0.6527], ["Al", "2b", 0, 0.5, 0.7307], ["Al", "4d", 0, 0.2825, 0.4956], ["Al", "4d", 0, 0.3505, 0.0099]], "relaxed_in": "r²SCAN", "starting_structure": "a calculated one from the Alexandria database"}, "ground_state": {"method": "r²SCAN", "program": "dft", "energy_above_hull_meV_per_atom": 12, "magnetic_order": "none"}, "notes_on_the_results": {"notes": ["At Cu2, a coarser mesh of k-points changes the gradient by 5%.", "By Löwdin's projections, Cu1's d orbitals hold 9.72 electrons, and dxy + dx²−y² − (dxz + dyz)/2 − dz² is +0.01, with z along the axis of Vzz; Cu2's d orbitals hold 9.71 electrons, and dxy + dx²−y² − (dxz + dyz)/2 − dz² is +0.02, with z along the axis of Vzz. These counts move charge from anions to cations, so they compare only between sites with like neighbours, and to about 0.03 electron. A positive imbalance makes Vzz more positive, but uneven p orbitals, which aren't counted, often outweigh it.", "At La, Al1, Al2, Al3, Al4 and Al5, a coarser mesh of k-points may change the gradient by up to a quarter, or by 0.04 × 10²¹ V/m² where it is small.", "Where the asymmetry is near 1, Vzz's sign and axis say little."]}, "run_times": {"this_property": ["r²SCAN single point with electric field gradients, 2 runs (13 atoms): 13 s (500 k-points) and 29 s (1,215 k-points) on 16 vCPUs (AMD EPYC).", "r²SCAN single point (13 atoms, 500 k-points): 19 s on 16 vCPUs (AMD EPYC).", "Together these used 16 vCPU-minutes."]}}